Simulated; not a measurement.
{"formula": "K3LiSi4", "space_group": "Pnma", "property": "effective masses", "method": {"name": "r²SCAN without spin–orbit coupling or phonons, as the bare bands' conductivity masses, averaged over each edge's carriers at 300 K", "program": "The DFT code and BoltzTraP2 26.3.1", "known_error": "In our tests against HSE06 with spin–orbit coupling, r²SCAN's mean masses were 8% off for the electrons of 12 semiconductors and 13% off for the holes of nine, which were mostly too light."}, "notes": ["A carrier's mass is the harmonic mean over directions.", "The distance to the next band is the least at one k-point, among the states within 0.1 eV of the edge.", "The remaining notes are on the crystal's structure and ground state.", "The gap in r²SCAN is typically 20 to 30% too narrow, by our tests."], "values": {"electron_mass_mₑ": 0.86, "electron_masses_by_direction_mₑ": {"along b": 0.71, "along c": 0.77, "along a": 1.3}, "electron_density_of_states_mass_mₑ": 1.9, "effective_density_of_conduction_states_at_300_K_per_cm3": 6.3e+19, "conduction_bottom_at": "Γ", "distance_to_the_next_conduction_band_eV": 0.0, "hole_mass_mₑ": 2.2, "hole_masses_by_direction_mₑ": {"along b": 0.92, "along c": 5.5, "along a": 8.0}, "hole_density_of_states_mass_mₑ": 4.6, "effective_density_of_valence_states_at_300_K_per_cm3": 2.5e+20, "valence_top_at": "Γ", "distance_to_the_next_valence_band_eV": 0.0}, "structure": {"cell": {"a": 7.636, "b": 9.715, "c": 12.281}, "sites": [["K", "4c", 0.1529, 0.25, 0.4006], ["K", "8d", 0.1559, 0.054, 0.6933], ["Li", "4a", 0, 0, 0], ["Si", "4c", 0.0124, 0.25, 0.916], ["Si", "4c", 0.1387, 0.25, 0.0982], ["Si", "8d", 0.2162, 0.6285, 0.4507]], "relaxed_in": "r²SCAN", "starting_structure": "a calculated one from the Materials Project"}, "ground_state": {"method": "r²SCAN", "program": "dft", "energy_above_hull_meV_per_atom": 4, "magnetic_order": "none"}, "run_times": {"this_property": ["r²SCAN single point with band energies, 6 runs (32 atoms, 12 k-points): from 14 s (bands at 20 k-points) to 64 s (bands at 320 k-points) on 16 vCPUs (AMD EPYC), summing to 4.8 min.", "r²SCAN single point with band energies (32 atoms, 12 k-points, bands at 2 k-points): 20 s on 4 vCPUs (AMD EPYC).", "BoltzTraP2, band interpolation and Boltzmann transport (32 atoms, 12 bands, 608 irreducible k-points): 9 s on 4 vCPUs (AMD EPYC).", "Together these used 78 vCPU-minutes."]}}